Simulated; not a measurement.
{"step": "CH2C* → CHC* + H*", "face": "tetragonal MoSi₂(110)", "about": "Part of a network of reactions for the thermal atomic layer deposition of MoSi2 on itself. The slab was cut from the crystal at rev-vdW-DF2's lattice (a = 3.215, c = 7.867 Å), and is 6.8 Å thick, with its lowest 50% of atoms held and Mo and Si outermost. In rev-vdW-DF2 its surface energy is 8% above that of the lowest face that was tried, (112), at chemical potentials midway between those of the film's equilibria with its two neighbouring solids. In rev-vdW-DF2's tests of this slab with Cl, CO and an adatom, a finer k-mesh than the energies' moved an energy of adsorption by up to 0.005 eV (0.2%), a wider cell (where the site was the same) by 0.007 eV (0.3%), and more held layers by 0.04 eV (2.1%), where the percentages are of those energies' mean size. The film is taken to be this form of the crystal, though it may grow in another, or be amorphous.", "method": "Plane-wave PAW DFT in our DFT code. rev-vdW-DF2 made the structures and vibrations, from starts that learned potentials proposed, and r²SCAN+rVV10, optB88-vdW and RPBE are single points on those structures. optB88-vdW is close kin to rev-vdW-DF2, so their agreement shows little, and RPBE has no dispersion, so it binds large fragments too weakly. A star marks what is adsorbed. Each fragment is alone in its cell on a clean face, where a film that grows is crowded and rough. Energies are electronic, with no zero-point energy unless they say so. The slab is Mo28Si56, with its lowest 42 atoms held, in a cell of 1.25 nm² by 22.5 Å, with a dipole correction. Its k-mesh is 2×2 shifted for structures and 3×3 for energies, which are extrapolated from a Gaussian smearing of 0.2 eV. Each energy had a search for lower electronic states. rev-vdW-DF2's also tested for a magnet, and the other methods have spin only where it found one. Wavenumbers are with the slab held still, so by the reduced mass the stretch of a bond to one of its atoms is too low, by up to about half where that atom is much the lighter. Reactants and products are each at their lowest found, and apart, from runs that aren't among those timed here. Atoms count as bonded within 1.22 times the sum of their covalent radii plus 0.1 Å, and hollows of different stacking aren't told apart.", "search": "The learned potential PET-MAD began 18 scans and 40 guesses with the bonds half made, and refined the lowest, which it also tried at 24 other places. Another learned potential climbed from 32 copies of the lowest tops. DFT tried 4 of the lowest paths, and a lower one may exist. Moves between sites and conformers are taken to be faster than the step. One calculator jumped between all these structures, which is the likely cause of any warning on its trajectory's energy.", "known_errors": ["Against 15 barriers of small molecules on Ru, Rh, Ir and NiAl, derived from measurements (three are those of functionals that match molecular beams, one of them RPBE), the mean absolute error was 0.41 eV (46% of the mean size) in rev-vdW-DF2, 0.50 (55%) in r²SCAN+rVV10, 0.35 (39%) in optB88-vdW and 0.16 (18%) in RPBE. On average rev-vdW-DF2 put the 7 from the gas 0.56 eV (77%) too low, the 5 splittings on the surface 0.29 eV (31%) too low and the 3 recombinations 0.28 eV (22%) too high. In rev-vdW-DF2, 29 differences between them of over 0.2 eV (0.87 on average) were 58% off, and 86% had the right sign. So rev-vdW-DF2 missed our pass mark (0.2 eV and 25%, with differences under 50% off and 85% right in sign). RPBE met it. Trends between faces are barely tested. No measured case had a halogen, a precursor or a large ligand, or was on Mo or a silicide.", "A random 162 steps were searched again on PET-MAD alone, about three times as hard and from another seed. In rev-vdW-DF2 its top was over 0.1 eV lower (about 14% of a typical barrier) in 24, and that much higher in 11. Only 10 of the lower ones were converged saddles that lead to the products, and those were at most 0.5 eV lower.", "As a test of the program alone, VASP made r²SCAN+rVV10 single points on the same structures for 1099 steps of smaller fragments without spin. Its barriers differed from our DFT code's by a mean 0.004 eV (0.6% of their mean size), and by at most 0.03."], "outcome": "The top is a saddle that was converged on DFT's forces, with a negative curvature along its mode. DFT relaxations from its two sides gave the structures before and after it. Those could stop at 0.05 eV/Å, so either may be a shelf and no true minimum.", "top_above_the_reactants_eV": {"rev-vdW-DF2": 1.6, "r²SCAN+rVV10": 1.71, "optB88-vdW": 1.71, "RPBE": 1.69, "range": "0.11 eV, 7% of their mean size (0.11 eV without RPBE)"}, "reaction_energy_eV": {"rev-vdW-DF2": 0.93, "r²SCAN+rVV10": 0.97, "optB88-vdW": 1.01, "RPBE": 1.03, "range": "0.10 eV, 10% of their mean size (0.08 eV without RPBE)", "signs": "agree"}, "rates": {"about": "By transition-state theory, at kT/h over the highest in free energy of the top and the two sides, with no tunnelling, diffusion or count of equivalent paths. Where two fragments meet, a constant is per site, and is to be multiplied by both coverages. The adsorbate's atoms vibrate harmonically on a rigid slab, with imaginary modes and those under 50 cm⁻¹ raised to that, which understates the entropy of what is loosely bound.", "°C": [200, 300, 400], "forward": {"rev-vdW-DF2_zero_point_change_to_the_top_eV": -0.18, "rev-vdW-DF2_prefactor_over_the_top_at_300_°C_per_s": "9.4e+12", "log10_rate_constant_per_s": {"rev-vdW-DF2": [-2.2, 0.5, 2.4], "r²SCAN+rVV10": [-3.3, -0.4, 1.6], "optB88-vdW": [-3.3, -0.4, 1.6], "RPBE": [-3.1, -0.3, 1.8], "range": [1.1, 0.9, 0.8], "range_without_RPBE": [1.1, 0.9, 0.8]}}, "backward": {"rev-vdW-DF2_zero_point_change_to_the_top_eV": 0.01, "rev-vdW-DF2_prefactor_over_the_top_at_300_°C_per_s": "3.5e+12", "log10_rate_constant_per_s": {"rev-vdW-DF2": [5.3, 6.5, 7.4], "r²SCAN+rVV10": [4.6, 6.0, 7.0], "optB88-vdW": [5.0, 6.3, 7.2], "RPBE": [5.4, 6.6, 7.5], "range": [0.8, 0.6, 0.5], "range_without_RPBE": [0.7, 0.5, 0.4]}}}, "in_rev-vdW-DF2": {"apart": {"CH2C*": "C to 1 Mo and 2 Si; C to 1 Mo", "CHC*": "C to 1 Mo and 2 Si (×2)", "H*": "H to 1 Mo"}, "along_the_path": {"before": {"eV_against_the_top_on_the_structures_mesh": -0.61, "parting_C2–H4_Å": 1.12, "bonded": "C to 1 Mo and 2 Si; C to 1 Si"}, "top": {"eV_against_the_top_on_the_structures_mesh": 0.0, "parting_C2–H4_Å": 1.64, "bonded": "C to 1 Mo and 2 Si; C to 1 Mo and 1 Si; H to 1 Mo"}, "after": {"eV_against_the_top_on_the_structures_mesh": -0.62, "parting_C2–H4_Å": 2.69, "bonded": "C to 1 Mo and 2 Si (×2); H to 1 Mo"}}, "at_the_top": {"bonds_to_the_slab_Å": {"C1–Mo(s)": [2.02], "C1–Si(s)": [2.09, 2.11], "C2–Si(s)": [2.0], "C2–Mo(s)": [2.36], "H4–Mo(s)": [1.79]}, "own_bonds_Å": {"C1–C2": 1.41, "C2–H3": 1.1}, "bader_charge_e": -1.66, "bader_charges_e": {"C1": -0.98, "C2": -0.6, "H3": 0.08, "H4": -0.16}, "work_function_eV": {"clean": 4.45, "with_it": 4.48}, "d_band_centre_of_the_bonded_atoms_when_clean_eV": -0.11, "largest_move_of_a_slab_atom_Å": 0.19, "wavenumbers_cm-1": "899i 261 309 371 447 524 548 809 1078 1204 1614 3005", "structure_Å": "C1 0.00 0.00 1.30; C2 -0.18 1.36 1.61; H3 -0.67 1.69 2.53; H4 1.00 2.50 1.67; Si(s) 1.51 0.40 -0.12; Si(s) -1.28 0.99 -0.03; Mo(s) -0.27 -1.49 -0.04; Mo(s) 0.58 2.88 -0.03"}}, "run_times": ["a search for a fragment's poses with the learned potential PET-MAD (88 atoms): 157 s on 16 vCPUs (Intel Xeon).", "a search for a step's saddles with the learned potential PET-MAD (88 atoms): 1,059 s on 16 vCPUs (Intel Xeon).", "rev-vdW-DF2 search for a saddle and its ends in our DFT code, with the learned potential PET-MAD choosing the steps, 2 runs (88 atoms): 578 to 1,208 s each on 16 vCPUs (Intel Xeon).", "rev-vdW-DF2 relaxation of a slab in our DFT code (84 atoms): 23 s on 16 vCPUs (AMD EPYC).", "rev-vdW-DF2 single point on a slab in our DFT code, with a search for lower electronic states, 3 runs (84 to 88 atoms): 35 to 641 s each on 16 vCPUs (AMD EPYC, Intel Xeon).", "r²SCAN+rVV10 single point on a slab in our DFT code, with a search for lower electronic states, 2 runs (84 to 88 atoms): 251 to 411 s each on 16 vCPUs (Intel Xeon).", "optB88-vdW single point on a slab in our DFT code, with a search for lower electronic states, 2 runs (84 to 88 atoms): 29 to 63 s each on 16 vCPUs (AMD EPYC, Intel Xeon).", "RPBE single point on a slab in our DFT code, with a search for lower electronic states, 2 runs (84 to 88 atoms): 45 to 101 s each on 16 vCPUs (AMD EPYC, Intel Xeon).", "searches for saddles and their ends with a learned potential, and not DFT (88 atoms): 14 s on one shared H100.", "rev-vdW-DF2 force constants of an adsorbate by finite differences in our DFT code (88 atoms): 773 s on 16 vCPUs (Intel Xeon)."]}